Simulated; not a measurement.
{"formula": "ZnWO4", "space_group": "P2/c", "property": "the gap's shift by zero-point motion and by warming, and its slope", "method": {"name": "the gap with temperature, starting from the crystal as relaxed in r²SCAN", "program": "VASP 6.6.1; our DFT code; the learned potential PET-OMAD; the learned potential PET-MAD; the learned potential PET-OMat", "settings": {"functional": "r2SCAN"}, "run_in": "r²SCAN", "in_general": "Second-order perturbation theory (Allen, Heine and Cardona, non-adiabatic) shifts the ground state's band edges by PBEsol's or r²SCAN's harmonic phonons, corrected for long polar waves. Thermal expansion comes from a learned potential, which relaxes the crystal itself, and its effect from the ground state's method. Anharmonicity, spin–orbit coupling and excitons are omitted. PBE's zero-point shifts mostly lie within 25% of measured ones (Miglio and others, 2020), and slopes are usually too gentle. A run that names no functional takes r²SCAN where the tool allows that for the crystal, and otherwise PBEsol. In our tests on 15 crystals, r²SCAN's zero-point shifts were 40% over measured ones at the median. PBEsol's shifts are ABINIT's or Quantum ESPRESSO 7.5's, with our own pseudopotentials. r²SCAN's are VASP's, from displaced supercells. Our scripts join the sums and work out α, the expansion, supercells' force constants and, outside ABINIT, the longest waves.", "caveats": ["Its expansion is a learned potential's. Such potentials' expansions are typically 10 to 20% off measurement, and they often err on which axis expands more."]}, "structure": {"cell": {"a": 4.675, "b": 5.725, "c": 4.912, "beta": 90.57}, "sites": [["Zn", "2e", 0, 0.1797, 0.25], ["W", "2f", 0.5, 0.683, 0.25], ["O", "4g", 0.2438, 0.124, 0.5969], ["O", "4g", 0.2832, 0.394, 0.0635]], "relaxed_in": "r²SCAN", "starting_structure": "a measured one from the Crystallography Open Database"}, "values": {"zero-point_shift_of_the_gap_with_r²SCAN's_phonons_in_meV": null, "shift_of_the_gap_at_300_K_from_the_static_crystal's_with_r²SCAN's_phonons_in_meV": null, "change_of_the_gap_with_temperature_near_300_K_with_r²SCAN's_phonons_in_meV/K": null, "change_of_the_gap_with_temperature_near_300_K_at_a_fixed_lattice_with_r²SCAN's_phonons_in_meV/K": -0.467, "zero-point_shift_of_the_gap_at_a_fixed_lattice_with_r²SCAN's_phonons_in_meV": -408, "shift_of_the_gap_at_300_K_at_a_fixed_lattice_with_r²SCAN's_phonons_in_meV": -487, "band_gap_at_300_K_with_r²SCAN's_phonons_in_eV": null, "Fröhlich_coupling_α_of_the_more_strongly_coupled_carrier_with_r²SCAN's_phonons": 3.0}, "notes_on_the_results": {"notes": ["The gap with temperature, by the non-adiabatic theory of Allen, Heine and Cardona in VASP, with r²SCAN's electrons and harmonic phonons in the ground state's own cell. Between the ground state's band edges this calculation has a gap of 3.23 eV.", "At a fixed lattice, zero-point motion moves the valence edge (at a point near k = (0.01, 0.17, 0.28)) by +236 meV and the conduction edge (at the zone-boundary point k = (0, 0.5, 0)) by −172, and so the gap by −408. At 300 K these are +292, −194 and −487 meV.", "For comparison, the long-range field of polar phonons alone would bind a hole by 204 meV (α = 3, with ⟨√m⟩² = 2 electron masses), and an electron by 177 meV (α = 2.6, with ⟨√m⟩² = 1.5 electron masses). That is Fröhlich's αħω, with ε∞ = 4.9, ε₀ = 17.1 and a mean polar phonon of 67 meV. The Born charges and ε∞ are by perturbation theory in our DFT code, with r²SCAN.", "The phonons' mean energy is 47 meV. The atoms' root mean square displacements along one axis at 0 and 300 K are, in pm: O 5.4 and 8.3; Zn 4.2 and 8.5; W 2.8 and 6.9.", "The thermal expansion is by the quasi-harmonic approximation to first order, in the learned potential PET-OMAD, on a structure that the potential relaxed and DFT didn't. Put on the ground state's own cell, it changes the volume by +0.63% at 0 K and +1.08% at 300 K, by which temperature it has changed a by +0.31%, b by +0.30% and c by +0.48%. In r²SCAN that moves the gap by +5 and +5 meV, with a slope of −0.003 meV/K near 300 K. Such potentials' expansions are typically 10 to 20% off measurement, and they often err on which axis expands more. A check by a second learned potential gave no usable result.", "At a fixed lattice, the gap changes by −0.467 meV/K near 300 K. With the expansion's +5 and +5 meV, its shifts at 0 and 300 K would be −403 and −482 meV, with a slope of −0.469 meV/K, but those totals count as no value.", "The phonons were calculated in one supercell, of 48 atoms and with one wave vector for its electrons, and interpolated to a mesh of 16×16×16, with a correction for longer polar waves. Halving that mesh moves the shifts at 0 and 300 K by 5 and 11 meV, and the slope by 0.04 meV/K. Another valley lies close to the valence edge, and may shift differently. The sum's broadening, of 20 meV, makes the polar phonons' part of the slope a tenth or two too steep. Spin–orbit coupling is left out, which with W can change an edge and its shift."]}, "run_times": {"this_calculation": ["Our DFT code, r²SCAN single point, 5 runs (12 atoms): from 5 s (72 k-points) to 18 s (300 k-points) on 4 vCPUs (Intel Xeon), summing to 67 s.", "Our DFT code, r²SCAN DFPT permittivity and Born charges with their ground state (12 atoms, 72 k-points, 288-point k-mesh for the field's response in a reduced basis): 2.5 min on 16 vCPUs (Intel Xeon).", "The learned potential PET-OMAD, relaxation, and quasi-harmonic phonons in supercells (12-atom unit cell): 3.0 min on 4 vCPUs (AMD EPYC).", "Our DFT code, r²SCAN single point with band energies, 8 runs (12 atoms, 72 k-points): from 8 s to 22 s (both of those: bands at 35 k-points) on 4 vCPUs, summing to 93 s.", "The learned potential PET-MAD, relaxation, and quasi-harmonic phonons in supercells (12-atom unit cell): 6.5 min on 4 vCPUs (AMD EPYC).", "The learned potential PET-OMat, relaxation, and quasi-harmonic phonons in supercells (12-atom unit cell): 2.0 min on 4 vCPUs (Intel Xeon)."]}}